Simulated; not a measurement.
{"series": "Ions by the loss of X from Pt(OH)X, in the gas", "what_changes": "the ligand X", "about": "These values are gathered from the members' own records, and the series may have further members that aren't given here. A pair of members is compared in the methods that have both. The methods disagree on it if two put it in opposite orders, each by more than any stated margin, and it's otherwise too close to tell if one is within that margin. Signs are counted likewise. A percentage is null where the mean size is within the margin. Agreement between methods doesn't show that they're right.", "quantities": [{"quantity": "the threshold at 0 K of dissociative attachment, with the electron on what is lost, in eV", "methods_and_checks": ["A threshold is the least energy that an electron has to bring for the parts at rest, with no barrier or resonance calculated, and a negative one means that the step gives out energy. Single points in PySCF, in a triple-zeta basis with diffuse functions (quadruple zeta for CCSD(T)), on ωB97X-D3(BJ) structures, with a shared spin–orbit shift and, unless the value is vertical, zero-point energy. A member may never have been made. Each ion has the lowest form that any start reached. Other isomers weren't searched for, and may lie lower. Thresholds of attachment aren't checked against measurements."], "members": [{"member": "e⁻ + PtCp(OH) → Pt(OH) + Cp⁻ (X = Cp)", "ωB97M-V": 1.5, "PBE0-D3(BJ)": 1.65, "r²SCAN-D4": 1.73, "B2GP-PLYP-D3(BJ)": 1.9, "CCSD(T)": 1.79}, {"member": "e⁻ + Pt(OH)2 → Pt(OH) + OH⁻ (X = OH, hydroxo)", "note": "The singlet of Pt(OH)2 lies too close to its triplet to be sure of its spin.", "ωB97M-V": 1.78, "PBE0-D3(BJ)": 1.93, "r²SCAN-D4": 2.07, "B2GP-PLYP-D3(BJ)": 1.71, "CCSD(T)": 1.67}, {"member": "e⁻ + Pt(OH)(acac) → Pt(OH) + acac⁻ (X = acac, acetylacetonato)", "ωB97M-V": 0.7, "PBE0-D3(BJ)": 0.78, "r²SCAN-D4": 0.87, "B2GP-PLYP-D3(BJ)": 0.77}, {"member": "e⁻ + Pt(OH)(hfac) → Pt(OH) + hfac⁻ (X = hfac, hexafluoroacetylacetonato)", "ωB97M-V": -0.47, "PBE0-D3(BJ)": -0.39, "r²SCAN-D4": -0.31, "B2GP-PLYP-D3(BJ)": -0.42}, {"member": "e⁻ + Pt(OH)(Me-amd) → Pt(OH) + Me-amd⁻ (X = Me-amd, N,N'-dimethylacetamidinato)", "ωB97M-V": 2.1, "PBE0-D3(BJ)": 2.27, "r²SCAN-D4": 2.26, "B2GP-PLYP-D3(BJ)": 2.37}, {"member": "e⁻ + Pt(OH)(dmap) → Pt(OH) + dmap⁻ (X = dmap, 1-dimethylamino-2-propoxo)", "ωB97M-V": 2.26, "PBE0-D3(BJ)": 2.32, "r²SCAN-D4": 2.4, "B2GP-PLYP-D3(BJ)": 2.5}], "agreement": {"margin": 0.05, "all methods": {"on_each_member's_sign": {"agree": 6, "disagree": 0}, "on_each_pair's_order": {"agree": 13, "disagree": 1, "too_close_to_tell": 1}}, "PBE0-D3(BJ) against ωB97M-V": {"on_each_member's_sign": {"agree": 6, "disagree": 0}, "on_each_pair's_order": {"agree": 14, "disagree": 0, "too_close_to_tell": 1}, "mean_difference": 0.115, "mean_absolute_difference_as_percent_of_the_mean_size": 7.8, "mean_absolute_difference_in_changes_between_members_as_percent_of_their_mean_size": 4.6}, "r²SCAN-D4 against ωB97M-V": {"on_each_member's_sign": {"agree": 6, "disagree": 0}, "on_each_pair's_order": {"agree": 15, "disagree": 0}, "mean_difference": 0.192, "mean_absolute_difference_as_percent_of_the_mean_size": 13.1, "mean_absolute_difference_in_changes_between_members_as_percent_of_their_mean_size": 5.4}, "B2GP-PLYP-D3(BJ) against ωB97M-V": {"on_each_member's_sign": {"agree": 6, "disagree": 0}, "on_each_pair's_order": {"agree": 14, "disagree": 1}, "mean_difference": 0.16, "mean_absolute_difference_as_percent_of_the_mean_size": 12.5, "mean_absolute_difference_in_changes_between_members_as_percent_of_their_mean_size": 17.5}, "CCSD(T) against ωB97M-V": {"on_each_member's_sign": {"agree": 2, "disagree": 0}, "on_each_pair's_order": {"agree": 0, "disagree": 1}, "mean_difference": 0.09, "mean_absolute_difference_as_percent_of_the_mean_size": 12.2, "mean_absolute_difference_in_changes_between_members_as_percent_of_their_mean_size": 142.9}}}, {"quantity": "the threshold at 0 K of dissociative ionisation, in eV", "methods_and_checks": ["A threshold is the least energy that an electron has to bring for the parts at rest, with no barrier or resonance calculated, and a negative one means that the step gives out energy. Single points in PySCF, in a triple-zeta basis with diffuse functions (quadruple zeta for CCSD(T)), on ωB97X-D3(BJ) structures, with a shared spin–orbit shift and, unless the value is vertical, zero-point energy. A member may never have been made. Each ion has the lowest form that any start reached. Other isomers weren't searched for, and may lie lower. The check that follows covers only the members that are marked as within it. On 16 measured thresholds of dissociative ionisation (of halomethanes, three hydrides and three carbonyls), ωB97M-V is off by a mean of 0.25 eV (2.1%), which passes the limit of 3% that was set beforehand, as do its trends."], "members": [{"member": "e⁻ + PtCp(OH) → Pt(OH)⁺ + Cp + 2 e⁻ (X = Cp)", "note": "ωB97M-V is 0.58 eV from CCSD(T) for this value, so the main value is unsure.", "ωB97M-V": 12.35, "PBE0-D3(BJ)": 12.53, "r²SCAN-D4": 12.72, "B2GP-PLYP-D3(BJ)": 13.01, "CCSD(T)": 12.93}, {"member": "e⁻ + Pt(OH)2 → Pt(OH)⁺ + OH + 2 e⁻ (X = OH, hydroxo)", "note": "The singlet of Pt(OH)2 lies too close to its triplet to be sure of its spin.", "ωB97M-V": 12.56, "PBE0-D3(BJ)": 12.65, "r²SCAN-D4": 13.0, "B2GP-PLYP-D3(BJ)": 12.72, "CCSD(T)": 12.78}, {"member": "e⁻ + Pt(OH)(acac) → Pt(OH)⁺ + acac + 2 e⁻ (X = acac, acetylacetonato)", "ωB97M-V": 12.49, "PBE0-D3(BJ)": 12.61, "r²SCAN-D4": 12.88, "B2GP-PLYP-D3(BJ)": 12.85}, {"member": "e⁻ + Pt(OH)(hfac) → Pt(OH)⁺ + hfac + 2 e⁻ (X = hfac, hexafluoroacetylacetonato)", "ωB97M-V": 12.6, "PBE0-D3(BJ)": 12.74, "r²SCAN-D4": 13.02, "B2GP-PLYP-D3(BJ)": 13.02}, {"member": "e⁻ + Pt(OH)(Me-amd) → Pt(OH)⁺ + Me-amd + 2 e⁻ (X = Me-amd, N,N'-dimethylacetamidinato)", "ωB97M-V": 12.85, "PBE0-D3(BJ)": 12.99, "r²SCAN-D4": 13.14, "B2GP-PLYP-D3(BJ)": 13.41}, {"member": "e⁻ + Pt(OH)(dmap) → Pt(OH)⁺ + dmap + 2 e⁻ (X = dmap, 1-dimethylamino-2-propoxo)", "ωB97M-V": 13.13, "PBE0-D3(BJ)": 13.1, "r²SCAN-D4": 13.27, "B2GP-PLYP-D3(BJ)": 13.66}], "agreement": {"margin": 0.05, "all methods": {"on_each_member's_sign": {"agree": 6, "disagree": 0}, "on_each_pair's_order": {"agree": 10, "disagree": 3, "too_close_to_tell": 2}}, "PBE0-D3(BJ) against ωB97M-V": {"on_each_member's_sign": {"agree": 6, "disagree": 0}, "on_each_pair's_order": {"agree": 13, "disagree": 0, "too_close_to_tell": 2}, "mean_difference": 0.107, "mean_absolute_difference_as_percent_of_the_mean_size": 0.9, "mean_absolute_difference_in_changes_between_members_as_percent_of_their_mean_size": 24.3}, "r²SCAN-D4 against ωB97M-V": {"on_each_member's_sign": {"agree": 6, "disagree": 0}, "on_each_pair's_order": {"agree": 14, "disagree": 0, "too_close_to_tell": 1}, "mean_difference": 0.342, "mean_absolute_difference_as_percent_of_the_mean_size": 2.7, "mean_absolute_difference_in_changes_between_members_as_percent_of_their_mean_size": 38.0}, "B2GP-PLYP-D3(BJ) against ωB97M-V": {"on_each_member's_sign": {"agree": 6, "disagree": 0}, "on_each_pair's_order": {"agree": 10, "disagree": 3, "too_close_to_tell": 2}, "mean_difference": 0.448, "mean_absolute_difference_as_percent_of_the_mean_size": 3.5, "mean_absolute_difference_in_changes_between_members_as_percent_of_their_mean_size": 63.9}, "CCSD(T) against ωB97M-V": {"on_each_member's_sign": {"agree": 2, "disagree": 0}, "on_each_pair's_order": {"agree": 0, "disagree": 1}, "mean_difference": 0.4, "mean_absolute_difference_as_percent_of_the_mean_size": 3.2, "mean_absolute_difference_in_changes_between_members_as_percent_of_their_mean_size": 171.4}}}, {"quantity": "the threshold at 0 K of dissociative attachment, with the electron on what remains, in eV", "methods_and_checks": ["A threshold is the least energy that an electron has to bring for the parts at rest, with no barrier or resonance calculated, and a negative one means that the step gives out energy. Single points in PySCF, in a triple-zeta basis with diffuse functions (quadruple zeta for CCSD(T)), on ωB97X-D3(BJ) structures, with a shared spin–orbit shift and, unless the value is vertical, zero-point energy. A member may never have been made. Each ion has the lowest form that any start reached. Other isomers weren't searched for, and may lie lower. Thresholds of attachment aren't checked against measurements."], "members": [{"member": "e⁻ + PtCp(OH) → Pt(OH)⁻ + Cp (X = Cp)", "ωB97M-V": 1.58, "PBE0-D3(BJ)": 1.64, "r²SCAN-D4": 1.66, "B2GP-PLYP-D3(BJ)": 1.82, "CCSD(T)": 1.65}, {"member": "e⁻ + Pt(OH)2 → Pt(OH)⁻ + OH (X = OH, hydroxo)", "note": "The singlet of Pt(OH)2 lies too close to its triplet to be sure of its spin.", "ωB97M-V": 1.79, "PBE0-D3(BJ)": 1.77, "r²SCAN-D4": 1.93, "B2GP-PLYP-D3(BJ)": 1.54, "CCSD(T)": 1.5}, {"member": "e⁻ + Pt(OH)(acac) → Pt(OH)⁻ + acac (X = acac, acetylacetonato)", "ωB97M-V": 1.72, "PBE0-D3(BJ)": 1.72, "r²SCAN-D4": 1.82, "B2GP-PLYP-D3(BJ)": 1.67}, {"member": "e⁻ + Pt(OH)(hfac) → Pt(OH)⁻ + hfac (X = hfac, hexafluoroacetylacetonato)", "ωB97M-V": 1.83, "PBE0-D3(BJ)": 1.85, "r²SCAN-D4": 1.96, "B2GP-PLYP-D3(BJ)": 1.84}, {"member": "e⁻ + Pt(OH)(Me-amd) → Pt(OH)⁻ + Me-amd (X = Me-amd, N,N'-dimethylacetamidinato)", "ωB97M-V": 2.08, "PBE0-D3(BJ)": 2.1, "r²SCAN-D4": 2.07, "B2GP-PLYP-D3(BJ)": 2.23}, {"member": "e⁻ + Pt(OH)(dmap) → Pt(OH)⁻ + dmap (X = dmap, 1-dimethylamino-2-propoxo)", "ωB97M-V": 2.36, "PBE0-D3(BJ)": 2.21, "r²SCAN-D4": 2.21, "B2GP-PLYP-D3(BJ)": 2.48}], "agreement": {"margin": 0.05, "all methods": {"on_each_member's_sign": {"agree": 6, "disagree": 0}, "on_each_pair's_order": {"agree": 10, "disagree": 3, "too_close_to_tell": 2}}, "PBE0-D3(BJ) against ωB97M-V": {"on_each_member's_sign": {"agree": 6, "disagree": 0}, "on_each_pair's_order": {"agree": 13, "disagree": 0, "too_close_to_tell": 2}, "mean_difference": -0.0117, "mean_absolute_difference_as_percent_of_the_mean_size": 2.4, "mean_absolute_difference_in_changes_between_members_as_percent_of_their_mean_size": 23.7}, "r²SCAN-D4 against ωB97M-V": {"on_each_member's_sign": {"agree": 6, "disagree": 0}, "on_each_pair's_order": {"agree": 14, "disagree": 0, "too_close_to_tell": 1}, "mean_difference": 0.0483, "mean_absolute_difference_as_percent_of_the_mean_size": 5.4, "mean_absolute_difference_in_changes_between_members_as_percent_of_their_mean_size": 37.6}, "B2GP-PLYP-D3(BJ) against ωB97M-V": {"on_each_member's_sign": {"agree": 6, "disagree": 0}, "on_each_pair's_order": {"agree": 10, "disagree": 3, "too_close_to_tell": 2}, "mean_difference": 0.0367, "mean_absolute_difference_as_percent_of_the_mean_size": 7.2, "mean_absolute_difference_in_changes_between_members_as_percent_of_their_mean_size": 62.9}, "CCSD(T) against ωB97M-V": {"on_each_member's_sign": {"agree": 2, "disagree": 0}, "on_each_pair's_order": {"agree": 0, "disagree": 1}, "mean_difference": -0.11, "mean_absolute_difference_as_percent_of_the_mean_size": 10.7, "mean_absolute_difference_in_changes_between_members_as_percent_of_their_mean_size": 171.4}}}]}